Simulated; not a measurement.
{"film": "hydrogenated amorphous carbon (a-C:H) with 36% H", "guest": "Cs", "charge": "+1", "method": "Plane-wave PAW DFT in our DFT code, at Γ, in fixed periodic cells with one added atom of the guest. Many starts were proposed by a learned potential, and r²SCAN found every structure here, with a cutoff of 330 eV, coarse grids and a held total spin. Energies are single points at those structures, with a free spin and the program's search for lower electronic states, in r²SCAN, r²SCAN+rVV10 and PBEsol at 570 eV, and in HSE06 and DD-PBE0 at 510 eV. (The cutoffs are smooth, and the program's warnings quote their upper ends, 10% higher.) Another method may prefer another site, spin or path than r²SCAN's. DD-PBE0 is PBE0 with 1/ε∞ of exact exchange, here 0.27. A full shell with a wide gap was tested for a magnetic state only in r²SCAN. There is no spin–orbit coupling, and no thermal or zero-point term. A cell's highest filled and lowest empty Kohn–Sham levels are given where they lie at the guest, shifted for its images, which can put them outside the gap.", "cells": "The film is modelled by 5 periodic cells, with no surface, which were chosen from 12 for a low energy and a wide gap. Each was built from chosen groups, with no dangling bond, by Wooten, Winer and Weaire's bond switching on our own rough springs, at a chosen 1.75 g/cm³, so its chemistry is assumed, and a deposited film has more defects. The learned potential PET-MAD-S 1.6 then relaxed each, with or without a brief anneal, and kept whichever of 20 or more local disturbances lowered it, and r²SCAN+rVV10 relaxed it to zero stress. This record uses 2 of them.", "check_against_measurements": "This film and charge haven't been checked. In the method's main check, which it missed, singly charged ions' barriers in SiO₂ and As₂Se₃ were about a quarter too low. Six looser comparisons were from 56% too low to 31% too high, and four disputed or doubtful measurements were missed by factors of 2 to 9.", "known_errors": "Cells' barriers scatter by a median 21% of their mean. A missed chain leaves a barrier too high, and a missed site too low. Searched twice as hard from another seed, 11 barriers under 2.8 eV moved by a mean of 7% (37% at worst). Higher ones are usually too high: 11 moved by a mean of 12% (39% at worst), mostly downwards. The RPA, at r²SCAN's structures, differed from 113 full shells' barriers by a mean of 4%, and VASP's r²SCAN from 14 barriers by 1%. In cells four times as large, 9 barriers at charge +1 moved by a mean of 1.4%, and 3 other saddles weren't found again. Real films have rarer and deeper traps, and other defects, than a few small cells do.", "film_alone": {"atoms_in_a_cell": {"C": 96, "H": 54}, "density_g_per_cm3": 1.75, "r²SCAN_permittivity_at_Γ_as_a_median_of_three_cells": {"static": 3.82, "optical": 3.73}, "gap_at_Γ_eV": {"r²SCAN": 2.42, "r²SCAN+rVV10": 2.41, "PBEsol": 2.22, "HSE06": 3.15, "DD-PBE0": 4.03}}, "definitions": "A cell's barrier is the highest top on the lowest chain of hops found that takes the guest from its lowest site to a site at least 10 Å away, and counts from the lowest site. The search, in r²SCAN, pulled the guest from the low sites in many directions, ran elastic bands between some of them, converged the saddles that mattered, and relaxed to both sides of each. The other methods were run only at the first site and r²SCAN's one or two highest tops, so they can miss their own highest. It's that atom's own barrier, with no field and no other defect. The charge is the whole cell's, and the barrier has no correction for its images. The film's strain energy is that of its atoms as they stand, with the guest taken away, over the untouched film. Its lasting change compares the last site with the first, each emptied and relaxed. Two of the film's atoms count as bonded up to 0.33 Å over their covalent radii's sum, unless both are Si, Ge, B or P and they share two or more N, O or C neighbours. A bond is listed as broken or made only if their distance also changes by over 0.5 Å, and a metal's contacts with metals, Si or Ge aren't listed.", "this_charge's_mean_energy_over_the_stablest_at_mid-gap_eV": {"r²SCAN": 0.0, "HSE06": 0.0}, "mean_barrier_eV": {"r²SCAN": 2.96, "r²SCAN+rVV10": 2.96, "PBEsol": 2.59, "HSE06": 2.87, "DD-PBE0": 2.88}, "methods_spread_percent_of_r²SCAN's": 13, "methods_agree_on_the_cells'_order": true, "rates": {"about": "log₁₀ of the rate a second of such a move, from each method's mean barrier, with an assumed prefactor of 10¹³ a second, no field, and the film and the charge unchanged. An error of 0.2 eV is 1.5 powers of ten at 400 °C.", "100 °C": {"r²SCAN": -27.0, "r²SCAN+rVV10": -27.0, "PBEsol": -22.0, "HSE06": -25.8, "DD-PBE0": -25.9, "r²SCAN's_slowest_and_fastest_cells": [-28.6, -25.4]}, "400 °C": {"r²SCAN": -9.2, "r²SCAN+rVV10": -9.2, "PBEsol": -6.4, "HSE06": -8.5, "DD-PBE0": -8.6, "r²SCAN's_slowest_and_fastest_cells": [-10.1, -8.3]}}, "by_cell": {"cell 1": {"search": "13 paths that a learned potential proposed, 297 pulls (17 of them drawing together atoms of the film that had lost a bond) and 13 bands met 45 sites and 38 converged saddles, in 12,344 force calls, of which the last 7,246 gained little or nothing.", "barrier_eV": {"r²SCAN+rVV10": 3.05, "PBEsol": 2.66, "HSE06": 3.05, "DD-PBE0": 3.07}, "r²SCAN": {"lowest_site": {"film's_bonds_changed": {"broken": {"C–H": 1}, "made": {"C–H": 1}}, "neighbours_Å": "H 2.71, H 2.72, H 2.76, H 2.85, H 2.91, H 2.92, H 2.94, H 2.98, H 3.01, C 3.14, H 3.20", "guest's_Bader_charge_e": 0.85, "cell's_moment_μB": 0, "film's_strain_energy_eV": -0.45, "atoms_within_3.6_Å_of_the_guest_xyz": "H 0.46 -0.40 -2.64; H 1.97 -1.42 1.23; H -1.66 1.58 -1.53; H -2.19 -1.21 -1.36; H -0.25 -2.77 0.87; H -0.78 -1.57 2.34; H 1.95 0.40 -2.17; H -0.11 1.39 -2.64; H -1.09 -0.84 -2.65; H -1.80 2.35 0.54; C 0.49 0.40 3.07; H 0.22 2.34 2.17; C -0.14 1.56 2.83; C 1.51 -0.33 -2.87; C -2.68 1.20 -1.54; C 2.45 -0.90 2.05; C -2.13 -1.05 -2.43; C 1.84 -0.06 2.90; H 2.15 2.39 1.21; C -2.76 1.08 1.88; C -2.98 -0.24 1.90; H 2.70 -2.32 -0.25"}, "highest_top": {"distance_from_the_lowest_site_Å": 6.5, "film's_bonds_changed_since_then": "none", "neighbours_Å": "H 2.35, H 2.41, H 2.58, C 2.72, C 2.80, H 2.85, C 2.86, C 3.30, C 3.47", "guest's_Bader_charge_e": 0.81, "cell's_moment_μB": 0, "film's_strain_energy_eV": 1.57, "atoms_within_3.6_Å_of_the_guest_xyz": "H -1.52 1.68 0.63; H -0.45 1.33 1.96; H 0.06 2.53 -0.48; C 2.35 -0.95 0.99; C -1.11 -0.24 -2.57; H 2.81 -0.13 0.44; H -2.26 -0.49 1.66; C -2.23 0.24 -1.78; C 1.95 -2.07 0.36; H -2.73 -0.44 -1.09; C -0.46 -1.45 -2.67; C -0.20 1.03 2.97; C 0.24 -3.11 -1.08; C 2.11 -0.64 2.47; C -0.31 0.77 -3.22; C 1.70 -2.67 -1.06; H 1.53 -2.79 1.05; C -2.46 2.16 0.82; C -0.72 -2.68 -1.94; C -2.47 1.58 -1.69; C 1.30 0.62 3.09; C 2.26 0.44 -2.60"}, "hops": [{"neighbours_at_the_top_Å": "H 2.35, H 2.41, H 2.58, C 2.72, C 2.80, H 2.85, C 2.86, C 3.30, C 3.47", "next_site_eV": 0.61, "neighbours_there_Å": "H 2.57, H 2.58, H 2.66, H 2.81, H 2.85, C 3.21", "guest_moves_Å": 10.5, "film's_largest_move_Å": 2.8, "lesser_sites_passed": 3}], "film's_bonds_changed_at_the_end": "none", "lasting_change_in_the_film_eV": 0.5}}, "cell 2": {"search": "6 paths that a learned potential proposed, 243 pulls (7 of them drawing together atoms of the film that had lost a bond) and 13 bands met 38 sites and 26 converged saddles, in 9,232 force calls, until nothing was left to try.", "barrier_eV": {"r²SCAN": 2.85, "r²SCAN+rVV10": 2.87, "PBEsol": 2.52, "HSE06": 2.69, "DD-PBE0": 2.68}, "r²SCAN": {"lowest_site": {"film's_bonds_changed": {"broken": {"C–H": 1}, "made": {"C–H": 1}}, "neighbours_Å": "H 2.84, H 2.93, H 2.95, H 3.04, H 3.14, H 3.21, H 3.25, C 3.26, C 3.38, C 3.48", "guest's_Bader_charge_e": 0.87, "cell's_moment_μB": 0, "film's_strain_energy_eV": -0.57, "atoms_within_3.6_Å_of_the_guest_xyz": "H -1.04 2.54 0.74; H 1.30 0.58 -2.56; H 0.24 -2.47 1.60; H 3.02 -0.26 -0.14; H -1.67 -2.49 -0.92; H 1.49 2.71 0.85; H 2.54 -1.99 -0.40; C -2.87 -1.46 0.51; C -1.01 3.12 -0.19; H 2.91 1.34 -0.89; C -2.15 -1.98 1.63; C -1.85 -1.08 2.61; H 0.66 -1.71 -2.94; C -2.42 -0.01 -2.50; C -2.70 -2.11 -0.89"}, "highest_top": {"distance_from_the_lowest_site_Å": 8.8, "film's_bonds_changed_since_then": "none", "neighbours_Å": "H 2.29, H 2.54, H 2.60, H 2.68, C 2.71, H 2.73, H 2.96", "guest's_Bader_charge_e": 0.84, "cell's_moment_μB": 0, "film's_strain_energy_eV": 0.46, "atoms_within_3.6_Å_of_the_guest_xyz": "H 0.96 -1.98 -0.62; H 0.56 -1.14 -2.20; H -1.45 0.39 -2.13; H 2.47 -0.62 0.83; C -0.70 2.20 1.42; H 0.61 0.90 2.51; C 0.94 -2.04 -1.70; C -1.82 1.49 1.64; C 0.64 1.93 2.14; H 1.83 2.30 0.30; H -1.74 0.71 2.40; H -0.69 2.96 0.63; H -2.26 2.01 -0.96; C -2.07 -1.74 -1.72; C 1.98 2.15 1.38; C -2.31 -0.29 -2.27; H 2.63 1.28 1.50; H 2.49 -0.18 -2.41; C 3.06 -1.51 1.06"}, "hops": [{"top_eV": 2.78, "neighbours_at_the_top_Å": "H 2.27, H 2.31, H 2.33, H 2.34, H 2.44, H 2.74", "next_site_eV": 1.53, "neighbours_there_Å": "H 2.45, H 2.47, H 2.49, H 2.56, H 2.63, H 2.76, H 2.76, H 3.00, H 3.04, H 3.06, H 3.10, H 3.31", "guest_moves_Å": 7.9, "film's_largest_move_Å": 0.8, "lesser_sites_passed": 1}, {"top_eV": 2.85, "neighbours_at_the_top_Å": "H 2.29, H 2.54, H 2.60, H 2.68, C 2.71, H 2.73, H 2.96", "next_site_eV": 0.0, "neighbours_there_Å": "H 2.84, H 2.93, H 2.95, H 3.04, H 3.14, H 3.21, H 3.25, C 3.26, C 3.38, C 3.48", "guest_moves_Å": 4.6, "film's_largest_move_Å": 0.8}], "film's_bonds_changed_at_the_end": "none", "lasting_change_in_the_film_eV": 0.0}}}, "run_times": ["further relaxations at one charge, in r²SCAN at the searches' cutoff, in our DFT code, 2 runs (151 atoms): 42 to 59 s each on one H100.", "a stretch of the search for hops, in r²SCAN at the searches' cutoff, in our DFT code, 4 runs (151 atoms): 266 to 801 s each on one H100.", "searches for saddles and their ends with a learned potential, and not DFT, 4 runs (151 atoms): 98 to 193 s each on one shared H100.", "saddles from proposed paths, in r²SCAN at the searches' cutoff, in our DFT code, 2 runs (151 atoms): 191 to 209 s each on one H100.", "single points in r²SCAN, with the search for lower states, in our DFT code, 6 runs (150 to 151 atoms): 106 to 288 s each on 8 vCPUs (AMD EPYC 9755).", "single points in r²SCAN, then r²SCAN+rVV10, then PBEsol, with the search for lower states, in our DFT code, 5 runs (151 atoms): 82 to 110 s each on 8 vCPUs (AMD EPYC 9755).", "single points in HSE06, then DD-PBE0, with the search for lower states, in our DFT code, 5 runs (151 atoms): 12 to 30 s each on one H100.", "relaxations of the film with the guest taken out, in r²SCAN at the searches' cutoff, in our DFT code, 2 runs (150 atoms): 180 to 221 s each on 4 vCPUs (AMD EPYC 9755)."]}